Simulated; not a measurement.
{"formula": "Co4Ni7Pt", "space_group": "P-1", "property": "relaxed structure and formation energy", "method": {"name": "r²SCAN", "program": "dft", "known_error": "On magnetic metals in our tests, it missed measured formation enthalpies by 0.08 eV per atom and volumes by 2% on average. Its competing phases and elements may have used any of our builds. Put on one zero, their energies agreed within 0.13 meV per atom in nine of ten, but about one magnetic run in fifty ended in another state."}, "notes": ["A learned potential took the relaxation's first steps, and DFT finished it. No distortion of lower symmetry was looked for, except any that an order of spins or orbitals brings, so the crystal may be unstable against one.", "The values with spin–orbit coupling rest on a further run, with no atom moved and the spins started along c. All the others leave it out.", "The hull is built from a list of measured and predicted phases of these elements, in the same method. Most of those were relaxed by a learned potential and then loosely by DFT, which in a few left the potential's cell as it was.", "In our tests the cohesive energies of 22 transition metals missed by 0.4 eV per atom on average, and a compound carries its elements' errors in proportion.", "The states at the Fermi level are averaged over about 0.1 eV.", "A label such as Co1 counts that element's sites, in the structure's order.", "The formation energy is relative to ferromagnetic fcc Co (lower in r²SCAN than its usual form), ferromagnetic fcc Ni and fcc Pt.", "Our list of phases has no other structure of this formula, so none was compared.", "r²SCAN puts the magnetic metals Cr, Fe and Co too low in energy beside many of their compounds, so one that has been made can seem unstable, most of all where that element is among its competing phases. In our tests, the formation energies of CoSb, Co₂P, Zr₂Co, HfCo₂, FeGe, FeSi and Cr₃Si lay about 0.1 to 0.2 eV per atom above measured ones, but those of Pt's alloys with Cr or Fe (CrPt₃, FePt, FePt₃ and Fe₃Pt) lay about as far below.", "r²SCAN can give a metal moments that are too large, or that the real one lacks, and can choose the wrong order."], "values": {"formation_energy_eV_per_atom": -0.024, "energy_above_hull_meV_per_atom": 23, "cohesive_energy_eV_per_atom": 4.79, "band_gap_eV": 0.0, "states_at_fermi_level_per_eV_per_atom": 0.84, "unenhanced_sommerfeld_coefficient_mJ_per_K2_per_mol_of_atoms": 1.97, "density_g_per_cm3": 10.52, "volume_Å3_per_atom": 11.07, "magnetic_order": "ferromagnetic", "kind_of_order_is_decided_in_this_method": true, "net_moment_μB_per_formula_unit": 13.01, "formation_energy_with_spin_orbit_eV_per_atom": -0.024, "band_gap_with_spin_orbit_eV": 0.0, "states_at_fermi_level_with_spin_orbit_per_eV_per_atom": 0.85, "dimensions_of_bonding": 3, "is_polar": false, "nearest_neighbours_Å": {"Co–Co": 2.41, "Co–Ni": 2.42, "Ni–Ni": 2.42, "Ni–Pt": 2.51}, "neighbours": {"Co1": "3 Co (1 at 2.41, 1 at 2.46 and 1 at 2.50 Å), 8 Ni at 2.42 to 2.58 Å and 1 Pt at 2.55 Å [cuboctahedron]", "Co2": "9 Ni at 2.44 to 2.54 Å and 3 Co (1 at 2.44, 1 at 2.46 and 1 at 2.50 Å) [cuboctahedron]", "Ni1": "6 Ni (2 at 2.45, 2 at 2.47 and 2 at 2.50 Å), 2 Pt at 2.53 Å and 4 Co (2 at 2.53 and 2 at 2.54 Å) [cuboctahedron]", "Ni2 and Ni3": "5 Ni at 2.42 to 2.55 Å, 6 Co at 2.42 to 2.58 Å and 1 Pt at 2.53 to 2.56 Å [cuboctahedron]", "Ni4": "7 Ni at 2.43 to 2.63 Å, 3 Co (2 at 2.49 and 1 at 2.55 Å) and 2 Pt at 2.51 and 2.52 Å [cuboctahedron]", "Pt": "10 Ni at 2.51 to 2.56 Å and 2 Co at 2.55 Å [cuboctahedron]"}, "lowest_mixture_of_other_formulas": [{"formula": "CoNi8", "space_group": "I4/mmm", "share_of_atoms": 0.429, "formation_energy_eV_per_atom": -0.007, "structure_is_from": "Alexandria"}, {"formula": "Co2NiPt", "space_group": "Cmcm", "share_of_atoms": 0.333, "formation_energy_eV_per_atom": -0.117, "structure_is_from": "our own calculations"}, {"formula": "CoNi", "space_group": "Pmma", "share_of_atoms": 0.238, "formation_energy_eV_per_atom": -0.024, "structure_is_from": "our own calculations"}], "energy_above_that_mixture_meV_per_atom": 23}, "structure": {"cell": {"a": 4.284, "b": 5.062, "c": 6.554, "alpha": 78.9, "beta": 72.56, "gamma": 89.89}, "sites": [["Co", "2i", 0.0028, 0.6683, 0.3423], ["Co", "2i", 0.5002, 0.0841, 0.6624], ["Ni", "1a", 0, 0, 0], ["Ni", "2i", 0.0003, 0.8396, 0.6622], ["Ni", "2i", 0.4963, 0.4145, 0.3391], ["Ni", "2i", 0.4982, 0.76, 1], ["Pt", "1c", 0, 0.5, 0]], "relaxed_in": "r²SCAN", "before_relaxation": {"source": "a calculated one from the Alexandria database", "space_group": "P-1", "cell": {"a": 4.345, "b": 5.083, "c": 6.65, "alpha": 78.9, "beta": 71.69, "gamma": 89.93}, "sites": [["Co", "2i", 0.0035, 0.6695, 0.3413], ["Co", "2i", 0.4997, 0.0849, 0.6635], ["Ni", "1a", 0, 0, 0], ["Ni", "2i", 0.0026, 0.8393, 0.661], ["Ni", "2i", 0.4932, 0.4139, 0.3407], ["Ni", "2i", 0.4982, 0.7587, 0.9999], ["Pt", "1c", 0, 0.5, 0]]}}, "run_times": {"relaxation_and_ground_state": ["The learned potential PET-OMat, first guess at the structure, which DFT may not use (12 atoms): 8 s on 4 vCPUs (AMD EPYC).", "r²SCAN single point (12 atoms, 84 k-points, spin-polarised): 26 s on 4 vCPUs (Intel Xeon).", "r²SCAN single point, 57 runs: from 8 s (12 atoms, 240 k-points, light settings) to 2.1 min (24 atoms, 378 k-points, spin-polarised) on 16 vCPUs, summing to 34 min.", "r²SCAN relaxation, 6 runs (spin-polarised): from 31 s (12 atoms, 280 k-points, 5 steps) to 2.9 min (12 atoms, 700 k-points, 4 steps) on 16 vCPUs (AMD EPYC), summing to 10 min.", "r²SCAN single point with band energies, 3 runs (12 atoms, 700 k-points, spin-polarised): from 67 s (bands at 290 k-points) to 70 s (bands at 289 k-points) on 16 vCPUs (AMD EPYC), summing to 3.4 min.", "r²SCAN single point with density of states (12 atoms, 144 k-points, 1,152-point k-mesh for the density of states, spin-polarised): 38 s on 16 vCPUs (AMD EPYC).", "r²SCAN+SOC single point with density of states (12 atoms, 144 k-points, 1,152-point k-mesh for the density of states): 2.7 min on 16 vCPUs (AMD EPYC).", "Together these used 14 vCPU-hours."]}}